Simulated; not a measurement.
{"formula": "TiZnAl", "space_group": "P-6m2", "property": "Bader charges", "method": {"name": "r²SCAN, with Bader's analysis of the density", "program": "our DFT code", "known_error": "In our tests on over 100 crystals, our DFT code's and VASP's mean charges of an element differed by 0.01 e in the median, and by about 0.3 e at most, in perchlorates, where our DFT code's match a calculation with all the electrons."}, "notes": ["A Bader charge is not an oxidation state: in a salt it's usually smaller, and in an alloy it also counts how the atoms share the space.", "Our own script averages the atoms' charges, and gives any maximum of the density on a bond between two like atoms of a non-metal or metalloid to those atoms.", "Electrons between the atoms, as in an electride, count as an atom's unless the density has a maximum there."], "caution": "The crystal's structure or ground state is in some doubt; see the notes after the results.", "structure": {"cell": {"a": 4.249, "c": 2.942}, "sites": [["Ti", "1a", 0, 0, 0], ["Zn", "1d", "1/3", "2/3", 0.5], ["Al", "1f", "2/3", "1/3", 0.5]], "relaxed_in": "r²SCAN", "starting_structure": "a calculated one from the Alexandria database"}, "values": {"mean_charges_e": {"Ti": 1.08, "Zn": -1.53, "Al": 0.45}, "mean_basin_volumes_Å3": {"Ti": 12.0, "Zn": 20.5, "Al": 13.4}}, "ground_state": {"method": "r²SCAN", "program": "our DFT code", "energy_above_hull_meV_per_atom": 28, "magnetic_order": "none"}, "notes_on_the_results": {"notes": ["The remaining notes are on the crystal's structure and ground state.", "Another structure of this formula, one built by analogy with a form of HfZnAl, in space group Imma, lies 9 meV per atom below the crystal."]}, "run_times": {"this_property": ["Our DFT code, r²SCAN single point with Bader charges (3 atoms, 6,144 k-points): 44 s on 4 vCPUs (Intel Xeon)."]}}